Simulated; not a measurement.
{"formula": "HfMnFe4", "space_group": "F-43m", "property": "electric field gradients and quadrupole couplings", "method": {"name": "r²SCAN", "program": "dft", "known_error": "In our tests on 74 crystals, none a known magnet or with a U, 83 quadrupole couplings lay typically 10% from the measured ones, but small ones can be far off, and in four salts with nearly degenerate d orbitals Fe's Mössbauer splittings were mostly 1.6 to 3 times too large."}, "notes": ["The gradients are for atoms at rest. Vzz is the tensor's principal value of largest size.", "Spin–orbit coupling is left out, which can move the gradients at and beside Hf. In our tests it moved some heavy elements' by next to nothing, and Bi's in Bi₂Se₃ by over half.", "The gradients are those of the magnetic state, whose order, uneven filling of the orbitals or slight distortion can give a site a gradient or an asymmetry that the structure's symmetry forbids. Where it makes a site's atoms differ, the largest is given.", "The remaining notes are on the crystal's structure and ground state.", "r²SCAN puts the magnetic metals Cr, Fe and Co too low in energy beside many of their compounds, so one that has been made can seem unstable, most of all where that element is among its competing phases.", "r²SCAN can give a metal moments that are too large, or that the real one lacks, and can choose the wrong order."], "values": {"sites": {"Hf": {"Vzz_1e21_V_per_m2": 0.0}, "Mn": {"Vzz_1e21_V_per_m2": 0.0}, "Fe": {"Vzz_1e21_V_per_m2": -3.79, "asymmetry": 0.0, "Vzz_axis": "along ⟨111⟩"}}}, "structure": {"cell": {"a": 6.848}, "sites": [["Hf", "4a", 0, 0, 0], ["Mn", "4c", 0.25, 0.25, 0.25], ["Fe", "16e", 0.6243, 0.6243, 0.6243]], "relaxed_in": "r²SCAN", "starting_structure": "a calculated one from the Alexandria database"}, "ground_state": {"method": "r²SCAN", "program": "dft", "energy_above_hull_meV_per_atom": 9, "magnetic_order": "ferrimagnetic"}, "notes_on_the_results": {"notes": ["Among the atoms of Fe, Vzz lies along 4 different directions.", "By Löwdin's projections, Fe's d orbitals hold 6.82 electrons, and dxy + dx²−y² − (dxz + dyz)/2 − dz² is −0.08, with z along the axis of Vzz. These counts move charge from anions to cations, so they compare only between sites with like neighbours, and to about 0.03 electron. A positive imbalance makes Vzz more positive, but uneven p orbitals, which aren't counted, often outweigh it."]}, "run_times": {"this_property": ["r²SCAN single point with electric field gradients (6 atoms, 17×17×17 k-mesh, spin-polarised): 43 s on 16 vCPUs (AMD EPYC).", "r²SCAN single point with electric field gradients (6 atoms, 13×13×13 k-mesh, spin-polarised): 78 s on 4 vCPUs (AMD EPYC).", "r²SCAN single point (6 atoms, 10×10×10 k-mesh, spin-polarised): 51 s on 4 vCPUs (AMD EPYC).", "Together these used 20 vCPU-minutes."]}}